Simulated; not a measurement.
{"material": "amorphous SiO₂/largely crystalline HfO₂ with an oxide layer of 75% Sn and 25% Nb", "family": "dipole layers between amorphous silica and largely crystalline hafnia", "design": {"dopant": "Sn", "codopant": "Nb", "share": 25}, "added_cations_1e14_per_cm2": {"Nb": 1.81, "Sn": 5.44}, "method": "Learned potentials made this structure. NEP89 quenched the two films, and PET-MAD relaxed them, and then, with every mass set to 25 u, melted the middle of the stack at 5000 K, held it at 3200 K for 4.5 ps, cooled it to 1400 K in 9 ps and then to 100 K, and relaxed it. r²SCAN at 500 eV (PAW, Γ point, dipole correction) then relaxed it for up to 12 steps, towards 0.12 eV/Å. Atoms tagged 0 stayed where the potentials put them, and those tagged 2 moved as one body. The undoped stacks' and crystalline oxides' values were calculated beforehand in the DFT code, with the same PAW files. A threshold shift is the vacuum step of a blank, which is the same stack with a layer of HfO₂, less this stack's.", "check_against_measurements": "This method missed its check: for six elements, differences between mean shifts were 0.32 V off, where 0.25 was allowed and predicting no change gives 0.44. That supports a large change's direction, and not its size. The other quantities are unchecked. No measured shift was compared for Nb. No measured shift was compared for Sn.", "limits": "There is no silicon channel, gate metal or fixed charge, and the layer was put at the interface by hand. The potentials have no explicit long-range electrostatics. PET-MAD's energies favour large dipoles more than r²SCAN's do, so it probably exaggerates differences between layers. The slab's free faces can set its gap. The melt's height is fixed by an assumed volume for each oxide, which the added thickness mostly repeats.", "note": "This is one small glass. Its step scatters from glass to glass by 0.6 to 1.2 V, depending on the layer, so only the mean of many is a prediction. A state's shares are as the DFT code divides it among the atoms, and another division would give other shares.", "zero_of_the_shifts": "The blank only adds HfO₂ to HfO₂, which should shift nothing, yet its vacuum step lies 0.26 ± 0.05 V from that of the stack with no layer, for an unknown cause. So the zero of these shifts is unsure by about that much, and those from the blank were mostly more negative than the measured ones. This layer's mean shift is negative from the blank and positive from the stack with no layer, so the calculation doesn't show which way it moves a threshold.", "threshold_shift_of_all_cells_V": {"mean": -0.129, "standard_error": 0.076, "cells": 112, "mean_from_the_stack_with_no_layer": 0.129}, "r2SCAN": {"vacuum_step_hafnia_less_silica_eV": -1.482, "slab_gap_eV": 2.738, "highest_filled_state_shares": {"Si": 0.0, "O": 0.95, "Hf": 0.05, "Sn": 0.0, "Nb": 0.0}, "lowest_empty_state_shares": {"Si": 0.01, "O": 0.57, "Hf": 0.04, "Sn": 0.32, "Nb": 0.06}, "threshold_shift_V": 0.089, "largest_force_left_eV_per_angstrom": 0.09, "dopants": {"Nb": {"effective_coordination_number": 4.54, "oxygen_bond_angstrom": 1.904, "share_of_its_oxygens_on_Si": 0.1, "share_of_its_oxygens_on_Hf": 0.6}, "Sn": {"effective_coordination_number": 5.13, "oxygen_bond_angstrom": 2.033, "share_of_its_oxygens_on_Si": 0.25, "share_of_its_oxygens_on_Hf": 0.58}}, "Si_O_Si_bridges": 43, "oxygens_on_one_Si": 10, "O_O_bonds": 0}, "structure_from_the_learned_potentials": {"cell_angstrom": [10.5, 10.5, 29.0], "elements": "Si O O O O O O O O O Si Si O Si O O O O O Si O O Si Si Si O O Si O O O O O Si Si Si Si O O O Si O Si O O Si O Si O O O O O O O Si Si O O Si O Si Si O O Si O O O O O Si Hf Hf O Hf Hf O O O Hf O Hf O O O O O O O O O O O Hf Hf O O O O O O O O O O O Hf O O O Hf O Hf Hf O Hf O O Hf O Hf Hf O O Hf O O Hf O O Hf Hf O Hf O O O Hf O Hf O O Hf Sn Nb Sn O O O Nb O O Sn Sn O O O O O O O Sn O O O Sn O O", "tags": "0100100000001111101000011001101000111101010101101010101100100110000111101112121222122222222111221122211212211212121112121222111221112121111212211111111111111111111111111", "positions_angstrom": [[1.001, 0.464, 6.16], [0.758, 9.137, 9.824], [0.733, 9.462, 5.533], [10.414, 1.648, 5.818], [0.961, 7.852, 12.151], [9.079, 9.995, 8.497], [3.467, 5.588, 7.372], [7.79, 6.24, 5.172], [2.524, 7.428, 5.547], [0.857, 7.606, 7.485], [3.625, 1.691, 6.623], [9.263, 5.832, 5.754], [7.668, 1.034, 12.326], [3.962, 8.788, 11.263], [5.055, 5.301, 13.473], [9.719, 5.828, 11.942], [7.322, 6.391, 11.471], [1.061, 4.887, 7.721], [8.108, 6.822, 14.195], [0.24, 6.236, 8.114], [2.949, 3.075, 7.11], [9.174, 3.035, 7.851], [0.988, 7.881, 5.882], [8.408, 5.177, 11.27], [0.756, 1.318, 11.674], [4.939, 6.402, 5.224], [7.831, 2.153, 5.794], [8.002, 10.257, 13.258], [2.782, 3.93, 9.497], [4.55, 7.909, 7.304], [4.596, 1.981, 9.975], [6.599, 3.22, 7.851], [0.977, 0.293, 7.766], [2.572, 4.368, 7.984], [7.324, 2.492, 11.692], [0.07, 10.38, 9.08], [3.325, 2.839, 10.564], [7.368, 8.864, 10.289], [10.41, 6.859, 5.162], [5.32, 8.052, 11.822], [3.802, 6.824, 6.339], [7.534, 2.372, 10.079], [9.294, 2.764, 6.228], [8.321, 4.754, 9.669], [5.089, 1.95, 5.956], [6.488, 7.59, 10.814], [0.967, 0.113, 12.738], [7.906, 3.385, 8.829], [10.49, 2.352, 12.671], [3.947, 0.714, 7.857], [2.909, 7.785, 10.498], [9.305, 6.053, 7.379], [10.426, 0.982, 10.285], [6.349, 5.993, 7.334], [2.183, 1.822, 11.074], [4.724, 3.751, 12.983], [7.565, 9.588, 8.828], [6.233, 4.165, 5.397], [8.15, 3.821, 12.108], [6.339, 5.727, 5.727], [6.504, 0.295, 8.602], [4.923, 0.589, 9.151], [1.277, 7.786, 10.533], [2.498, 0.951, 5.712], [7.126, 8.416, 7.809], [6.422, 2.822, 6.264], [9.533, 4.225, 5.502], [0.538, 6.558, 9.705], [5.654, 7.011, 9.563], [4.163, 3.017, 14.299], [4.464, 9.889, 10.155], [5.906, 7.376, 8.039], [2.036, 3.085, 19.721], [9.11, 8.763, 19.477], [0.544, 0.296, 15.683], [8.934, 7.096, 23.409], [5.49, 2.815, 19.733], [1.93, 8.35, 21.825], [3.816, 1.985, 17.039], [1.933, 0.375, 22.02], [3.682, 9.762, 22.309], [5.432, 8.35, 21.827], [1.845, 9.37, 13.954], [0.186, 5.946, 23.833], [3.682, 3.139, 23.78], [8.933, 5.623, 22.023], [0.183, 8.386, 23.782], [5.431, 3.099, 21.824], [7.178, 3.138, 23.779], [7.182, 8.388, 23.784], [3.684, 0.699, 23.833], [10.288, 5.394, 16.658], [3.687, 4.503, 20.14], [0.858, 1.908, 18.504], [3.683, 4.511, 22.309], [0.183, 9.76, 22.311], [9.168, 2.276, 16.569], [8.78, 0.338, 14.577], [0.183, 3.137, 23.778], [7.182, 0.698, 23.838], [1.933, 3.1, 21.824], [7.21, 9.349, 20.052], [1.34, 2.663, 15.556], [3.683, 5.948, 23.836], [5.588, 6.679, 19.039], [8.932, 8.35, 21.827], [5.434, 0.374, 22.019], [1.862, 8.605, 19.556], [3.694, 1.948, 19.739], [5.432, 5.625, 22.02], [10.269, 8.205, 17.834], [7.182, 9.761, 22.313], [6.766, 9.394, 13.967], [1.934, 7.095, 23.407], [2.06, 1.125, 16.895], [2.004, 5.42, 13.949], [3.763, 5.509, 18.372], [8.932, 0.374, 22.024], [0.244, 4.166, 20.165], [5.433, 1.846, 23.407], [3.8, 5.086, 16.305], [8.932, 1.846, 23.409], [5.432, 7.096, 23.409], [7.181, 5.949, 23.833], [3.664, 9.356, 20.208], [5.409, 8.655, 19.54], [2.179, 9.819, 17.868], [0.183, 0.698, 23.834], [1.934, 1.847, 23.407], [1.911, 4.645, 18.259], [6.771, 3.27, 15.645], [10.498, 5.524, 18.748], [7.181, 4.512, 22.308], [0.23, 9.662, 20.195], [0.184, 4.511, 22.308], [8.672, 4.164, 18.28], [0.009, 8.367, 14.665], [7.137, 1.879, 19.13], [9.035, 1.913, 18.488], [1.935, 5.625, 22.017], [4.889, 3.312, 16.098], [3.679, 8.389, 23.779], [8.932, 3.1, 21.825], [9.744, 9.366, 16.35], [0.944, 4.574, 15.297], [6.913, 7.883, 15.095], [10.111, 1.865, 14.604], [8.556, 6.699, 19.248], [9.631, 3.93, 14.582], [7.851, 8.659, 16.433], [7.16, 5.558, 18.705], [5.203, 9.325, 17.718], [9.079, 10.437, 18.147], [3.616, 8.821, 16.676], [8.407, 4.224, 16.166], [3.655, 3.821, 11.792], [7.278, 5.83, 16.769], [3.315, 9.27, 12.65], [8.834, 9.16, 12.44], [3.152, 7.42, 18.226], [5.404, 4.144, 18.114], [5.102, 7.472, 15.509], [3.717, 6.211, 14.606], [2.608, 7.748, 15.247], [3.02, 10.307, 15.411], [6.877, 4.44, 20.192], [9.685, 7.48, 13.013], [5.893, 2.857, 12.328], [0.837, 6.927, 19.785]]}, "structure_after_r2SCAN": {"cell_angstrom": [10.5, 10.5, 29.0], "elements": "Si O O O O O O O O O Si Si O Si O O O O O Si O O Si Si Si O O Si O O O O O Si Si Si Si O O O Si O Si O O Si O Si O O O O O O O Si Si O O Si O Si Si O O Si O O O O O Si Hf Hf O Hf Hf O O O Hf O Hf O O O O O O O O O O O Hf Hf O O O O O O O O O O O Hf O O O Hf O Hf Hf O Hf O O Hf O Hf Hf O O Hf O O Hf O O Hf Hf O Hf O O O Hf O Hf O O Hf Sn Nb Sn O O O Nb O O Sn Sn O O O O O O O Sn O O O Sn O O", "tags": "0100100000001111101000011001101000111101010101101010101100100110000111101112121222122222222111221122211212211212121112121222111221112121111212211111111111111111111111111", "positions_angstrom": [[1.001, 0.464, 6.16], [0.782, 9.15, 9.808], [0.733, 9.462, 5.533], [10.414, 1.648, 5.818], [1.111, 7.853, 12.082], [9.079, 9.995, 8.497], [3.467, 5.588, 7.372], [7.79, 6.24, 5.172], [2.524, 7.428, 5.547], [0.857, 7.606, 7.485], [3.625, 1.691, 6.623], [9.263, 5.832, 5.754], [7.797, 1.049, 12.342], [4.01, 8.812, 11.171], [5.252, 5.269, 13.307], [9.782, 5.85, 11.846], [7.363, 6.412, 11.48], [1.061, 4.887, 7.721], [8.357, 6.826, 14.13], [0.24, 6.236, 8.114], [2.949, 3.075, 7.11], [9.174, 3.035, 7.851], [0.988, 7.881, 5.882], [8.44, 5.196, 11.249], [0.833, 1.341, 11.546], [4.939, 6.402, 5.224], [7.831, 2.153, 5.794], [8.19, 10.253, 13.219], [2.806, 3.962, 9.497], [4.55, 7.909, 7.304], [4.67, 2.021, 9.908], [6.599, 3.22, 7.851], [0.977, 0.293, 7.766], [2.572, 4.368, 7.984], [7.437, 2.48, 11.664], [0.071, 10.371, 9.054], [3.381, 2.832, 10.498], [7.37, 8.873, 10.295], [10.41, 6.859, 5.162], [5.315, 8.038, 11.814], [3.802, 6.824, 6.339], [7.638, 2.334, 10.06], [9.294, 2.764, 6.228], [8.286, 4.766, 9.656], [5.089, 1.95, 5.956], [6.506, 7.587, 10.817], [0.994, 0.193, 12.682], [7.906, 3.385, 8.829], [10.63, 2.456, 12.494], [3.947, 0.714, 7.857], [2.983, 7.808, 10.381], [9.305, 6.053, 7.379], [10.438, 1.001, 10.221], [6.349, 5.993, 7.334], [2.271, 1.748, 10.923], [4.84, 3.73, 12.868], [7.565, 9.588, 8.828], [6.233, 4.165, 5.397], [8.213, 3.836, 12.096], [6.339, 5.727, 5.727], [6.504, 0.295, 8.602], [4.953, 0.612, 9.116], [1.357, 7.797, 10.458], [2.498, 0.951, 5.712], [7.126, 8.416, 7.809], [6.422, 2.822, 6.264], [9.533, 4.225, 5.502], [0.576, 6.567, 9.688], [5.68, 6.999, 9.566], [4.345, 3.007, 14.212], [4.541, 9.895, 10.094], [5.906, 7.376, 8.039], [2.462, 3.203, 19.458], [9.568, 8.833, 19.285], [0.878, 0.32, 15.447], [9.398, 7.223, 23.141], [5.881, 2.935, 19.488], [2.394, 8.477, 21.556], [4.12, 2.139, 16.903], [2.397, 0.503, 21.751], [4.147, 9.889, 22.04], [5.897, 8.477, 21.558], [1.98, 9.455, 13.865], [0.65, 6.073, 23.564], [4.147, 3.266, 23.511], [9.397, 5.751, 21.755], [0.647, 8.513, 23.513], [5.895, 3.227, 21.555], [7.643, 3.265, 23.511], [7.646, 8.516, 23.516], [4.148, 0.826, 23.565], [10.672, 5.496, 16.414], [4.133, 4.612, 19.87], [1.253, 2.036, 18.25], [4.147, 4.638, 22.04], [0.647, 9.888, 22.043], [9.507, 2.355, 16.336], [9.023, 0.356, 14.5], [0.648, 3.265, 23.509], [7.646, 0.826, 23.57], [2.397, 3.228, 21.555], [7.667, 9.465, 19.797], [1.624, 2.701, 15.285], [4.148, 6.076, 23.567], [5.973, 6.823, 18.78], [9.396, 8.478, 21.558], [5.899, 0.502, 21.751], [2.288, 8.712, 19.341], [4.112, 2.054, 19.556], [5.896, 5.752, 21.752], [10.642, 8.28, 17.602], [7.646, 9.888, 22.045], [7.041, 9.332, 13.982], [2.398, 7.223, 23.138], [2.411, 1.221, 16.643], [2.288, 5.507, 13.717], [4.159, 5.634, 18.107], [9.396, 0.501, 21.756], [0.658, 4.286, 19.901], [5.898, 1.973, 23.138], [4.137, 5.164, 16.076], [9.397, 1.974, 23.14], [5.896, 7.223, 23.141], [7.645, 6.076, 23.565], [4.12, 9.461, 19.941], [5.864, 8.804, 19.27], [2.554, 9.936, 17.659], [0.648, 0.826, 23.565], [2.398, 1.975, 23.138], [2.308, 4.789, 18.04], [7.103, 3.351, 15.398], [10.898, 5.656, 18.494], [7.646, 4.639, 22.04], [0.685, 9.807, 19.94], [0.648, 4.639, 22.039], [9.032, 4.286, 18.0], [0.209, 8.401, 14.538], [7.531, 1.992, 18.889], [9.434, 2.027, 18.264], [2.4, 5.753, 21.748], [5.228, 3.401, 15.906], [4.143, 8.516, 23.51], [9.396, 3.227, 21.556], [10.014, 9.465, 16.193], [1.24, 4.617, 15.032], [7.209, 7.831, 15.146], [10.374, 1.884, 14.406], [8.921, 6.802, 19.004], [9.926, 4.016, 14.359], [8.166, 8.684, 16.427], [7.532, 5.676, 18.47], [5.573, 9.401, 17.434], [9.503, 10.562, 17.96], [3.941, 8.917, 16.448], [8.722, 4.321, 15.923], [3.69, 3.766, 11.764], [7.589, 5.949, 16.505], [3.356, 9.42, 12.486], [9.005, 9.197, 12.331], [3.479, 7.509, 17.978], [5.813, 4.268, 17.862], [5.343, 7.5, 15.385], [3.978, 6.312, 14.392], [2.861, 7.841, 15.054], [3.352, 10.401, 15.203], [7.308, 4.557, 19.935], [9.835, 7.51, 12.904], [5.968, 2.814, 12.198], [1.118, 7.098, 19.59]]}, "run_times": ["melt and quench of 2 cells with the learned potential PET-MAD, 64 runs (169 atoms): 3,264 to 5,570 s each on 4 vCPUs (AMD EPYC, Intel Xeon).", "r²SCAN relaxation, 126 runs (169 atoms): 157 to 1,310 s each on 16 vCPUs (AMD EPYC, Intel Xeon).", "HSE06 single point, 3 runs (169 atoms): 434 to 859 s each on 16 vCPUs (AMD EPYC, Intel Xeon)."]}